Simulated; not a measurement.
{"formula": "Na3MgHP2O8", "space_group": "P-1", "property": "band gap under pressure", "method": {"name": "r²SCAN, from cells of slightly less and more volume with the shape and atoms relaxed, at 0 K", "program": "dft", "known_error": "In our tests of r²SCAN on nine mostly stiff crystals without moments, the gap's dE/d ln V was on average 1.0 eV from the measured one and its dE/dP 7 meV per GPa, though a soft crystal's error per GPa can be many times that."}, "notes": ["The remaining notes are on the crystal's structure and ground state.", "The gap in r²SCAN is typically 20 to 30% too narrow, by our tests."], "values": {"gap_slope_with_pressure_meV_per_GPa": 81.5, "gap_slope_with_log_volume_eV": -6.41, "least_direct_gap_slope_with_log_volume_eV": -6.41, "hydrostatic_bulk_modulus_GPa": 78.6}, "structure": {"cell": {"a": 5.148, "b": 5.196, "c": 6.806, "alpha": 90.42, "beta": 91.74, "gamma": 117.17}, "sites": [["Na", "1a", 0, 0, 0], ["Na", "2i", 0.3375, 0.7029, 0.713], ["Mg", "1b", 0, 0, 0.5], ["H", "1c", 0, 0.5, 0], ["P", "2i", 0.3384, 0.6451, 0.2568], ["O", "2i", 0.2114, 0.3177, 0.2887], ["O", "2i", 0.2146, 0.783, 0.4006], ["O", "2i", 0.2414, 0.6863, 0.0428], ["O", "2i", 0.3269, 0.2078, 0.7275]], "relaxed_in": "r²SCAN", "starting_structure": "a measured one from the Crystallography Open Database"}, "ground_state": {"method": "r²SCAN", "program": "dft", "energy_above_hull_meV_per_atom": 0, "band_gap_eV": 5.84, "magnetic_order": "none"}, "notes_on_the_results": {"notes": ["With 2% less and more volume (steps of 0.02 in ln V), and the shape and atoms relaxed, the pressure changes by +1.65 and −1.49 GPa, which is a bulk modulus of 78.6 GPa. Each 1% of volume changes a by 0.34%, b by 0.34% and c by 0.34%, and the angles too.", "The r²SCAN gap changes by +129 meV when squeezed and by −128 meV when stretched, so dE/d ln V is −6.41 eV and dE/dP is 81.5 meV per GPa.", "The gap stays direct, so the least direct gap has nearly the same slope."]}, "run_times": {"this_property": ["r²SCAN relaxation in a fixed cell, 9 runs (15 atoms, 245 k-points): from 13 s (2 steps) to 34 s (6 steps) on 16 vCPUs (AMD EPYC), summing to 3.5 min.", "r²SCAN single point with band energies, 3 runs (15 atoms, 75 k-points): from 7 s (bands at 104 k-points) to 10 s (bands at 90 k-points) on 16 vCPUs (AMD EPYC), summing to 25 s.", "Together these used 63 vCPU-minutes."]}}